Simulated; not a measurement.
{"subject": "Segregation of Al in place of Si to the (110) twin boundary of NiSi (MnP type)", "series": ["Guests in place of Si at the (110) twin boundary of NiSi (MnP type), in which the guest changes", "Al in place of Si at the grain boundaries of NiSi (MnP type), in which the boundary changes"], "method": "Plane-wave PAW r²SCAN, at a cutoff of 480 eV, with no spin–orbit coupling, zero-point energy or entropy. The periodic cell has 144 sites and one guest for every 0.68 nm² of the boundary, 8.3 Å from its images. Its size is fixed, and its second boundary, whose atoms are held, is 12.5 Å away. The learned potential PET-MAD proposed forms at the boundary from 42 starts. r²SCAN relaxed 5 of those forms, mostly the likeliest to be lowest. The perfect crystal, in a cell of 96 sites, was searched likewise. Throughout, the perfect crystal included, the guest replaces one Si atom. It may prefer another sort of site, which isn't compared here. A guest beside a vacancy wasn't tried, and a large one may lie lower there. Relaxations ran to 0.015 eV/Å, looser than the program's default, on 6 k-points with a Gaussian smearing of 0.25 eV. Each energy is a single point on 36 k-points, at a smearing of 0.15 eV, with a search for lower electronic states, extrapolated to no smearing. In those the program solves a few k-points and interpolates to the rest, which isn't its default, and the search's trials take a coarser mesh. The other cells' meshes are about as dense. The other methods are such single points on r²SCAN's lowest structures, scaled to their own volume of NiSi: PBEsol (360 eV, lengths × 0.9978) and RPBE (360 eV, lengths × 1.0162). Neighbours are an element's atoms up to 1.25 times as far as its nearest. A segregation energy is a form's energy less that of the guest's lowest form in the perfect crystal, so a negative one means that the boundary binds it. Whether the guest would dissolve or precipitate isn't tested.", "known_errors": "In our tests on 6 cases in conducting compounds, twice the area moved the lowest segregation energy by 0.03 eV on average (3% of the mean size, and at most 0.05 eV), and the change in the work of separation by 0.02 eV on average (2% of the mean size, and at most 0.03 eV). Harder searches on other potentials found a form over 0.05 eV lower, in the bulk or at the boundary, in 1 of 20 random cases, and on the faces in 1 of 20. The wider cells were of NiAl, RuAl and TiN, the searches were in those, ZrN and TaN, and neither had a silicide or an antisite.", "lab_check": "Too few measurements could be compared to pass or fail our segregation energies in conducting compounds. Against the only one, a loosely measured free energy in NiAl, r²SCAN bound the guest too strongly, by 438% of the measured size.", "clean_boundary": {"method": "r²SCAN", "crystal": "MnP type", "disorientation_deg": 66.63, "energy_J_m2": 0.647, "excess_volume_A": -0.05, "work_of_separation_J_m2": 3.24, "roomiest_hole_radius_A": 1.94, "roomiest_hole_radius_in_the_bulk_A": 1.93, "repeat_in_coincidence_cells": 1, "found_by": "A search of 999 trials on interatomic potentials, ranked by the learned PET-MAD, varied the grains' slide, the boundary's number of atoms and its repeat, at the crystal's composition. r²SCAN relaxed the lowest candidates, and this is the lowest of those that ended soundly, or the simplest that ties with it."}, "in_the_perfect_crystal": [{"form": "in place of Si", "r²SCAN": {"site_without_the_guest": {"neighbours": "6 Ni at a mean 2.34 Å and 4 Si at a mean 2.91 Å", "Voronoi_volume_A3": 12.3}, "guest_to_neighbours_A": {"Ni": [2.36, 2.37, 2.37, 2.44, 2.44, 2.47], "Si": [2.67, 2.68, 3.06, 3.07, 3.24, 3.24]}, "guest_Voronoi_volume_A3": 13.1, "largest_move_of_the_host_A": 0.12, "guest_Bader_charge_e": 1.99}}], "at_the_boundary": [{"form": "in place of Si, 0.4 Å from the plane (the tightest site)", "such_places_per_nm2": 5.88, "r²SCAN": {"site_without_the_guest": {"neighbours": "7 Ni at a mean 2.44 Å and 3 Si at a mean 2.59 Å", "Voronoi_volume_A3": 11.8}, "guest_to_neighbours_A": {"Ni": [2.39, 2.41, 2.41, 2.42, 2.51, 2.64, 2.67], "Si": [2.52, 2.61, 2.66]}, "guest_Voronoi_volume_A3": 12.4, "largest_move_of_the_host_A": 0.09, "guest_Bader_charge_e": 2.01, "segregation_energy_eV": -0.33}}, {"form": "in place of Si, 1.9 Å from the plane", "such_places_per_nm2": 5.88, "r²SCAN": {"site_without_the_guest": {"neighbours": "6 Ni at a mean 2.33 Å and 3 Si at a mean 2.80 Å", "Voronoi_volume_A3": 12.0}, "guest_to_neighbours_A": {"Ni": [2.34, 2.36, 2.38, 2.41, 2.45, 2.46], "Si": [2.62, 2.7, 3.06, 3.1, 3.17, 3.18, 3.23, 3.27]}, "guest_Voronoi_volume_A3": 12.8, "largest_move_of_the_host_A": 0.16, "guest_Bader_charge_e": 2.0, "segregation_energy_eV": 0.0}}, {"form": "in place of Si, 3.3 Å from the plane", "such_places_per_nm2": 5.88, "r²SCAN": {"site_without_the_guest": {"neighbours": "6 Ni at a mean 2.34 Å and 4 Si at a mean 2.88 Å", "Voronoi_volume_A3": 12.2}, "guest_to_neighbours_A": {"Ni": [2.36, 2.38, 2.4, 2.41, 2.41, 2.48], "Si": [2.58, 2.72, 3.01, 3.04, 3.2]}, "guest_Voronoi_volume_A3": 12.9, "largest_move_of_the_host_A": 0.13, "guest_Bader_charge_e": 2.02, "segregation_energy_eV": 0.0}}, {"form": "in place of Si, 2.2 Å from the plane (the roomiest site)", "such_places_per_nm2": 5.88, "r²SCAN": {"site_without_the_guest": {"neighbours": "6 Ni at a mean 2.36 Å and 4 Si at a mean 2.88 Å", "Voronoi_volume_A3": 12.5}, "guest_to_neighbours_A": {"Ni": [2.37, 2.38, 2.39, 2.45, 2.48, 2.5], "Si": [2.65, 2.7, 3.0, 3.05, 3.16, 3.23]}, "guest_Voronoi_volume_A3": 13.2, "largest_move_of_the_host_A": 0.13, "guest_Bader_charge_e": 1.96, "segregation_energy_eV": 0.02}}, {"form": "in place of Si, 1.0 Å from the plane", "such_places_per_nm2": 5.88, "r²SCAN": {"site_without_the_guest": {"neighbours": "5 Ni at a mean 2.30 Å and 3 Si at a mean 2.55 Å", "Voronoi_volume_A3": 12.1}, "guest_to_neighbours_A": {"Ni": [2.33, 2.34, 2.35, 2.38, 2.42], "Si": [2.51, 2.58, 2.59]}, "guest_Voronoi_volume_A3": 12.6, "largest_move_of_the_host_A": 0.07, "guest_Bader_charge_e": 2.07, "segregation_energy_eV": 0.14}}], "lowest_form": {"segregation_energy_eV": {"r²SCAN": -0.33, "PBEsol": -0.29, "RPBE": -0.29}, "agreement": "The methods agree on the sign. In r²SCAN, PBEsol and RPBE the boundary binds the guest. They span 0.04 eV, or 12% of the largest."}, "cohesion": {"method": "The cell is parted at a cut whose work is within 3% of the least that was found for the clean boundary, by 13 Å of vacuum, with a dipole correction, and relaxed. The change in the work of separation is the guest's energy on the faces less that in its lowest form at the boundary (Rice and Wang's measure), so a positive one strengthens it and a negative one embrittles it. This is ideal brittle parting, with no plasticity, and it matters only as far as the guest gathers there. r²SCAN relaxed 8 of the potential's forms on the faces.", "lab_check": "Too few measurements could be compared to pass or fail our changes to cohesion in conducting compounds. r²SCAN had the right sign for 0 of 2 guests that mechanical tests find to strengthen NiAl's boundaries, or for 2 of 2 with the guest left where the cut finds it. No other compound was checked.", "doubts": ["Some of these results are doubtful; see the notes after them."], "with_the_guest_in_its_lowest_form_on_or_just_under_either_face": {"form": "in place of Si, 0.9 Å beneath the outermost plane of a face, though open to the vacuum", "r²SCAN": {"site_without_the_guest": {"neighbours": "4 Ni at a mean 2.33 Å and 2 Si at a mean 2.54 Å"}, "guest_to_neighbours_A": {"Ni": [2.34, 2.39, 2.48, 2.54], "Si": [2.55, 2.83, 3.04, 3.07]}, "largest_move_of_the_host_A": 0.15, "guest_Bader_charge_e": 1.68, "change_in_work_function_eV": -0.03, "segregation_energy_eV": 0.03}, "change_in_work_of_separation_eV_per_guest": {"r²SCAN": 0.36, "PBEsol": 0.25, "RPBE": 0.33}, "at_this_coverage": {"r²SCAN": {"J_m2": 0.08, "percent_of_the_clean_work": 2.6}}, "agreement": "The methods agree on the sign. In r²SCAN, PBEsol and RPBE it raises the work of separation of the boundary. They span 0.11 eV, or 31% of the largest."}, "with_the_guest_left_where_that_cut_finds_it": {"form": "0.2 Å beyond the outermost plane of a face that ends in Ni and Si, with one Si site left empty on the other face", "r²SCAN": {"site_without_the_guest": {"neighbours": "4 Ni at a mean 2.40 Å and 2 Si at a mean 2.50 Å"}, "guest_to_neighbours_A": {"Ni": [2.32, 2.42, 2.52, 2.84], "Si": [2.5, 2.57, 2.72]}, "largest_move_of_the_host_A": 0.36, "guest_Bader_charge_e": 1.68, "change_in_work_function_eV": -0.13, "segregation_energy_eV": 0.09}, "change_in_work_of_separation_eV_per_guest": {"r²SCAN": 0.42, "PBEsol": 0.28, "RPBE": 0.38}, "at_this_coverage": {"r²SCAN": {"J_m2": 0.1, "percent_of_the_clean_work": 3.1}}, "agreement": "The methods agree on the sign. In r²SCAN, PBEsol and RPBE it raises the work of this parting, which isn't the easiest. They span 0.14 eV, or 33% of the largest."}, "notes_on_the_results": {"doubts": ["Relaxed again without the guest, the host of the lowest form on the faces ends in another form, 0.30 eV below the clean parted cell in r²SCAN. The guest's energies there count from that host. If it takes that form only once the guest has gone, they're too high by as much.", "So its faces are metastable, and the value of a guest that disturbs them is unsure by up to about 0.3 eV."]}}, "structure": {"about": "The lowest form at the boundary, relaxed in r²SCAN, in Å, from the guest outwards. The boundary is normal to z.", "cell": [[5.569, 6.108, 0.0], [-5.569, 6.108, 0.0], [0.0, 0.0, 25.082]], "atoms": "Al 0.00 0.00 0.00; Ni 1.56 -1.57 -0.89; Ni 2.21 0.86 0.43; Ni -0.64 -2.29 0.44; Ni -1.34 1.77 -0.96; Ni -0.59 -0.43 -2.40; Si -1.98 -0.68 1.39; Si 0.83 2.41 -0.55; Ni -1.27 1.54 1.73; Si 0.92 0.90 2.33; Ni 1.48 -1.37 1.74; Si -1.84 -2.13 -1.50; Si 2.72 0.24 -1.81; Ni -0.59 -0.53 3.25; Si -2.80 0.24 -1.83; Si -0.01 1.79 -2.85; Ni -3.39 0.82 0.41; Si 0.93 -1.85 -3.23; Si 0.83 -3.71 -0.55; Si -0.02 -2.83 2.66; Si 3.62 -0.64 1.38; Ni -0.61 3.90 0.41; Ni 1.51 0.38 -3.79; Ni 2.20 2.55 -2.44; Si -2.75 3.05 0.82; Si -2.76 -3.06 0.84; Si -0.04 3.28 2.66; Ni -4.02 -1.52 -0.89; Si -1.86 1.19 4.05; Ni 2.20 2.60 3.16; Si -1.87 3.98 -1.53; Ni -4.11 -1.37 1.75; Si -1.89 -0.35 -4.27; Ni -1.31 -4.42 -0.93; Ni -1.27 -2.60 -3.76; Si 2.76 -1.27 3.68; Si -2.81 -1.27 3.69; Ni 1.51 0.45 4.57; Ni 2.18 -3.58 -2.46; Ni -1.24 -4.58 1.73; Si -0.03 -4.32 -2.87; Ni 2.21 -3.50 3.15; Si -4.64 0.89 2.34; Ni -1.27 3.50 -3.75; Ni -0.59 1.35 -5.12; Si 0.93 4.27 -3.22; Ni -1.27 -2.68 4.61; Ni 4.98 -0.43 -2.33; Si -5.53 0.00 -0.01; Ni -4.06 0.38 -3.79; Si -0.01 -0.97 5.49; Si 3.71 1.20 4.05; Si 3.69 -0.35 -4.24; Si 0.91 2.70 5.07; Si 2.78 2.09 -4.67; Si -2.79 2.09 -4.68; Ni -1.28 3.43 4.61; Ni 2.19 -1.77 -5.17; Ni 4.97 -0.53 3.28; Si 0.93 -0.05 -6.05; Ni -4.06 0.45 4.58; Ni -0.59 1.29 6.00; Si 0.91 -3.40 5.07; Si -0.01 -2.48 -5.67; Ni -3.38 -1.77 -5.18; Ni 2.20 -1.70 5.95; Ni -1.27 -0.76 -6.55; Si -0.01 3.62 -5.66; Ni -0.59 -4.75 -5.12; Ni -3.37 -1.70 5.95; Si 2.78 0.57 6.48; Si -2.79 0.57 6.49; Ni 1.51 2.22 -6.59; Si -1.86 1.49 -7.04; Si 0.00 5.14 5.50; Ni -1.27 -0.83 7.41; Si -4.64 -0.05 -6.05; Ni -0.59 -4.82 6.00; Si -1.86 3.01 6.88; Si -1.85 -3.10 6.88; Ni 1.51 -3.88 -6.60; Ni 1.52 2.29 7.37; Ni 4.30 -0.76 -6.55; Si 0.93 -1.56 7.86; Si 3.71 1.49 -7.04; Ni 2.20 0.07 -7.97; Si -2.77 -2.19 -7.48; Si 2.80 -2.18 -7.48; Si 0.01 0.87 8.30; Ni 1.52 -3.82 7.37; Ni -0.59 -2.91 -7.93; Si 0.00 -0.68 -8.50; Ni -0.59 3.20 -7.93; Ni 4.30 -0.83 7.42; Ni -3.37 0.07 -7.97; Ni 2.20 0.15 8.75; Si 0.95 1.79 -8.86; Si 0.93 4.55 7.86; Ni -0.58 -2.98 8.79; Ni -0.59 3.13 8.79; Ni -3.37 0.15 8.75; Ni -1.26 1.05 -9.26; Ni 1.51 -2.09 -9.40; Si 0.01 -5.24 8.30; Si 0.95 -4.31 -8.86; Si -1.84 -1.26 9.68; Si -2.78 2.37 9.32; Si 2.79 2.37 9.32; Si 0.00 5.43 -8.49; Ni 4.31 1.05 -9.27; Ni 1.51 4.02 -9.40; Ni -1.28 0.97 10.22; Ni 1.52 -2.00 10.09; Si -1.83 -2.77 -9.89; Si 3.73 -1.26 9.68; Si -2.77 -0.38 -10.20; Si 2.80 -0.38 -10.20; Si -1.83 3.34 -9.89; Si 0.96 0.29 10.71; Ni -0.60 -1.02 -10.82; Ni 1.52 4.11 10.09; Ni 4.29 0.97 10.22; Ni 2.24 1.88 -10.79; Si 0.09 1.16 -11.16; Si 0.02 2.68 11.02; Ni -3.33 1.88 -10.79; Si 0.02 -3.43 11.02; Si -4.61 0.29 10.71; Ni -0.54 -1.17 11.62; Ni -0.60 5.09 -10.82; Si 0.89 -2.54 -11.72; Ni 2.18 2.04 11.65; Si 0.09 -4.95 -11.16; Ni 1.54 -0.32 -12.12; Si 0.89 3.57 -11.72; Ni -3.39 2.04 11.65; Si -2.69 -1.89 11.98; Si 2.88 -1.89 11.98; Ni -1.24 2.74 -12.14; Ni -0.54 4.93 11.62; Ni -1.24 -3.37 -12.14; Si -1.89 0.52 12.54; Ni -4.03 -0.32 -12.12; Si 3.68 0.52 12.54"}, "run_times": ["relaxations with the learned potential PET-MAD, which propose the guest's sites, 3 runs (96 to 144 atoms): 57 to 346 s each on 16 vCPUs (AMD EPYC).", "r²SCAN relaxation, 20 runs (96 to 144 atoms): 98 to 763 s each on 8 vCPUs (AMD EPYC, Intel Xeon).", "r²SCAN single point, with a search for lower electronic states, in the DFT code, 2 runs (96 atoms): 336 to 432 s each on 8 vCPUs (AMD EPYC).", "PBEsol stresses of the perfect crystal, for its lattice, in the DFT code (8 atoms): 54 s on 16 vCPUs (AMD EPYC).", "PBEsol single point, with a search for lower electronic states, in the DFT code, 2 runs (96 atoms): 165 to 225 s each on 8 vCPUs (AMD EPYC).", "RPBE stresses of the perfect crystal, for its lattice, in the DFT code (8 atoms): 49 s on 16 vCPUs (AMD EPYC).", "RPBE single point, with a search for lower electronic states, in the DFT code, 2 runs (96 atoms): 156 to 285 s each on 8 vCPUs (AMD EPYC).", "r²SCAN single point, with a search for lower electronic states, in the DFT code, 7 runs (144 atoms): 33 to 62 s each on one H200.", "r²SCAN single point, with a search for lower electronic states, in the DFT code, 2 runs (144 atoms): 37 to 41 s each on one H100.", "PBEsol single point, with a search for lower electronic states, in the DFT code, 5 runs (144 atoms): 23 to 31 s each on one H200.", "PBEsol single point, with a search for lower electronic states, in the DFT code (144 atoms): 23 s on one H100.", "RPBE single point, with a search for lower electronic states, in the DFT code, 5 runs (144 atoms): 23 to 30 s each on one H200.", "RPBE single point, with a search for lower electronic states, in the DFT code (144 atoms): 23 s on one H100.", "r²SCAN single point, with a search for lower electronic states, in the DFT code (144 atoms): 649 s on 16 vCPUs (AMD EPYC)."]}